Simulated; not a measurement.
{"formula": "CoTi2O2(PO4)2", "space_group": "P2_1/c", "property": "vacancy", "of": {"defect": "O vacancy", "site": ["O", "4e", 0.0574, 0.7495, 0.4081], "charge": 0}, "method": {"name": "r²SCAN+U (U = 2.3 eV on Co and 1.4 eV on Ti) supercell, relaxed in a fixed cell", "program": "dft", "known_error": ""}, "notes": ["It is in a ferromagnetic supercell of 90 atoms that repeats every 10.4 Å.", "With a U, the energy of elemental O has a shift that is fitted to measured formation enthalpies.", "In the compound the chemical potential of O is at most its element's, and wherever it is lower, the vacancy costs less by as much.", "Only the neutral defect was calculated, though in a crystal with a gap a charged one may cost less.", "An element's sites are numbered in the order in which the structure lists them.", "The remaining notes are on the crystal's structure and ground state.", "In our tests on oxides, the gap in r²SCAN with a U missed measured ones by 0.5 eV on average, and was about as often too wide as too narrow.", "r²SCAN+U can choose the wrong magnetic order, or give one to a crystal that really has none."], "caution": "Some of these results are doubtful; see the notes after them.", "structure": {"cell": {"a": 7.364, "b": 7.393, "c": 7.298, "beta": 119.11}, "sites": [["Co", "2a", 0, 0, 0], ["Ti", "4e", 0.267, 0.2231, 0.791], ["P", "4e", 0.2463, 0.6239, 0.9963], ["O", "4e", 0.0574, 0.7495, 0.4081], ["O", "4e", 0.2235, 0.0027, 0.3182], ["O", "4e", 0.2327, 0.1629, 1.0039], ["O", "4e", 0.2576, 0.5111, 0.1775], ["O", "4e", 0.4411, 0.7401, 0.0746]], "relaxed_in": "r²SCAN+U (U = 2.3 eV on Co and 1.4 eV on Ti)", "starting_structure": "a calculated one from the Materials Project"}, "values": {"formation_energy_with_its_atom_put_in_its_element_eV": 4.95, "element_as": "O₂'s fitted energy", "change_of_net_moment_muB": 0.0}, "ground_state": {"method": "r²SCAN+U", "program": "dft", "energy_above_hull_meV_per_atom": 0, "magnetic_order": "ferromagnetic", "kind_of_order_is_decided_in_this_method": false}, "notes_on_the_results": {"notes": ["Those differ slightly, which adds to the error of any difference between the runs, and can by itself fail a check.", "Of the sites that DFT relaxed, the cheapest is O1.", "Relaxing moves the nearest atom, P, by 0.21 Å inwards. The only distance that shortens by 0.4 Å or more, to under 3.6 Å, is Co–P, from 3.33 to 2.92 Å.", "The crystal's gap in r²SCAN+U is 3.12 eV, and the vacancy leaves 1.0 electrons in it, about 0.4 eV above the valence band. Further filled levels lie up to about 0.2 eV above the valence band.", "Taken as a simple anion's, the vacancy frees two electrons. A U can hold them on single atoms, so relaxations were started with them on chosen atoms, and with none chosen. In the lowest, no single atom with a U takes up much of them. Every start ended in that state. Other placements may be lower.", "A learned potential (PET-OMat) gave DFT its first guesses, and found no other low minimum by pushing the atoms around this vacancy. Also relaxed: O4, 0.10 eV higher (its largest move is P's 0.31 Å and its highest filled level lies about 0.3 eV above the valence band); O5, 0.12 eV higher (its largest move is P's 0.25 Å and its highest filled level lies about 0.3 eV above the valence band); O2, 0.14 eV higher (its largest move is P's 0.29 Å, its shortest new contact is Co–P at 2.87 Å and its highest filled level lies about 0.5 eV above the valence band); O3, 0.27 eV higher.", "The remaining notes are on the crystal's structure and ground state.", "The magnetic order is undecided, since the lowest states are too close to rank with confidence."]}, "run_times": {"this_property": ["The learned potential PET-OMat, relaxations of a supercell with a vacancy (89 atoms, 5 defect positions): 87 s on 16 vCPUs (Intel Xeon).", "r²SCAN+U single point, 11 runs (spin-polarised): from 14 s (30 atoms, 24 k-points) to 4.5 min (89 atoms, 8 k-points) on 16 vCPUs (AMD EPYC), summing to 26 min.", "r²SCAN+U relaxation in a fixed cell, 15 runs (8 k-points, spin-polarised): from 2.1 min (89 atoms, 6 steps) to 10 min (89 atoms, 15 steps) on 16 vCPUs (AMD EPYC), summing to 62 min.", "r²SCAN+U relaxation in a fixed cell (89 atoms, 8 k-points, spin-polarised, 9 steps): 32 min on 16 vCPUs (AMD EPYC).", "Together these used 32 vCPU-hours.", "Its runs, timed or not, include those on the perfect crystal, but not any shared ones behind its element's energy."]}}